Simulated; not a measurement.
{"formula": "Mg14ZnSi", "space_group": "Amm2", "property": "relaxed structure and formation energy", "method": {"name": "r²SCAN", "program": "dft", "known_error": "On alloys and other crystals with few anions or none in our tests, it missed measured formation enthalpies by 0.05 eV per atom and volumes by 1.5% on average. Its competing phases and elements may have used any of our builds. Put on one zero, their energies agreed within 0.13 meV per atom in nine of ten, but about one magnetic run in fifty ended in another state."}, "notes": ["A learned potential took the relaxation's first steps, and DFT finished it. No distortion of lower symmetry was looked for, except any that an order of spins or orbitals brings, so the crystal may be unstable against one.", "The hull is built from a list of measured and predicted phases of these elements, in the same method. Most of those were relaxed by a learned potential and then loosely by DFT, which in a few left the potential's cell as it was.", "The states at the Fermi level are averaged over about 0.1 eV.", "A label such as Mg1 counts that element's sites, in the structure's order.", "The formation energy is relative to hcp Mg, hcp Zn and diamond Si.", "The relaxed crystal is itself among the listed phases, one from the Materials Project."], "caution": "Some of these results are doubtful; see the notes after them.", "structure": {"cell": {"a": 9.971, "b": 6.371, "c": 10.698}, "sites": [["Mg", "2a", 0, 0, -0.0001], ["Mg", "2a", 0, 0, 0.5], ["Mg", "4c", 0.2515, 0, 0.1712], ["Mg", "4c", 0.2528, 0, 0.6713], ["Mg", "4d", 0, 0.2494, 0.7539], ["Mg", "4e", 0.5, 0.2492, 0.2401], ["Mg", "8f", 0.2705, 0.2502, 0.4255], ["Zn", "2b", 0.5, 0, 0.0056], ["Si", "2b", 0.5, 0, 0.5058]], "relaxed_in": "r²SCAN", "before_relaxation": {"source": "a calculated one from the Alexandria database", "space_group": "Amm2", "cell": {"a": 9.953, "b": 6.407, "c": 10.852}, "sites": [["Mg", "2a", 0, 0, 0], ["Mg", "2a", 0, 0, 0.5001], ["Mg", "4c", 0.2526, 0, 0.1696], ["Mg", "4c", 0.2541, 0, 0.6698], ["Mg", "4d", 0, 0.2497, 0.7542], ["Mg", "4e", 0.5, 0.2495, 0.2385], ["Mg", "8f", 0.2729, 0.2496, 0.4246], ["Zn", "2b", 0.5, 0, 0.0055], ["Si", "2b", 0.5, 0, 0.5082]]}}, "values": {"formation_energy_eV_per_atom": 0.033, "energy_above_hull_meV_per_atom": 87, "cohesive_energy_eV_per_atom": 1.85, "band_gap_eV": 0.0, "states_at_fermi_level_per_eV_per_atom": 0.4, "unenhanced_sommerfeld_coefficient_mJ_per_K2_per_mol_of_atoms": 0.95, "density_g_per_cm3": 2.12, "volume_Å3_per_atom": 21.24, "magnetic_order": "none", "dimensions_of_bonding": 3, "is_polar": true, "nearest_neighbours_Å": {"Mg–Si": 2.92, "Mg–Zn": 2.92, "Mg–Mg": 3.03}, "neighbours": {"Mg1, Mg2 and Mg5": "12 Mg at 3.07 to 3.26 Å [anticuboctahedron]", "Mg3": "11 Mg at 3.03 to 3.19 Å and 1 Zn at 3.05 Å [anticuboctahedron]", "Mg4": "11 Mg at 3.03 to 3.19 Å and 1 Si at 3.03 Å [anticuboctahedron]", "Mg6": "2 Zn at 2.97 and 3.26 Å, 2 Si at 2.97 and 3.26 Å and 8 Mg (6 at 3.03, 1 at 3.17 and 1 at 3.20 Å) [anticuboctahedron]", "Mg7": "1 Zn at 2.92 Å, 1 Si at 2.92 Å and 10 Mg at 3.03 to 3.26 Å [anticuboctahedron]", "Zn": "10 Mg at 2.92 to 3.26 Å and 2 Si at 3.19 Å [anticuboctahedron]", "Si": "10 Mg at 2.92 to 3.26 Å and 2 Zn at 3.19 Å [anticuboctahedron]"}, "lowest_mixture_of_other_formulas": [{"formula": "Mg", "share_of_atoms": 0.719}, {"formula": "Mg2Si", "space_group": "Fm-3m", "share_of_atoms": 0.188, "formation_energy_eV_per_atom": -0.204, "structure_is_from": "the Materials Project"}, {"formula": "MgZn2", "space_group": "P6_3/mmc", "share_of_atoms": 0.094, "formation_energy_eV_per_atom": -0.165, "structure_is_from": "the Materials Project"}], "energy_above_that_mixture_meV_per_atom": 87}, "notes_on_the_results": {"notes": ["Another structure of this formula, one from the Materials Project in space group P-6m2, lies 2 meV per atom below the crystal, which counts as a tie, and has nearly the same volume.", "No moments survive from a start with parallel spins."]}, "run_times": {"relaxation_and_ground_state": ["The learned potential PET-MAD, first guess at the structure, which DFT may not use (16 atoms): 8 s on 4 vCPUs (AMD EPYC).", "r²SCAN single point, 2 runs (16 atoms): 20 s (108 k-points, light settings) and 29 s (32 k-points, spin-polarised) on 4 vCPUs (AMD EPYC).", "r²SCAN single point, 2 runs (16 atoms): 13 s (108 k-points, spin-polarised, light settings) and 15 s (640 k-points) on 16 vCPUs (AMD EPYC).", "r²SCAN relaxation, 2 runs (16 atoms): 14 s (120 k-points, 6 steps) and 24 s (640 k-points, 4 steps) on 16 vCPUs (AMD EPYC).", "r²SCAN single point with band energies (16 atoms, 144 k-points, bands at 133 k-points): 26 s on 16 vCPUs (AMD EPYC).", "Together these used 28 vCPU-minutes."]}}